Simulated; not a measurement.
{"reaction": "[Mg(C₂H₅O₇P₂)(H₂O)₄]⁻ ⇌ [Mg(C₂H₄O₇P₂)(H₂O)₄]²⁻ + H⁺", "what": "Loss of a proton from Mg(II) with 1 × 1-hydroxyethane-1,1-diphosphonate, at a net charge of −1", "ligand": {"name": "1-hydroxyethane-1,1-diphosphonate", "as_a_neutral_molecule": "C₂H₈O₇P₂", "SMILES_without_its_movable_protons,_and_with_its_donors_numbered": "[O-:1]P([O-:2])(=[O:3])C(C)([O-:7])P([O-:4])([O-:5])=[O:6]"}, "about": "An equilibrium in water at 25 °C and infinite dilution, of the sort that decides what wet etches, cleans and polishes dissolve and keep in solution. A complex here has one central atom, and is given in its lowest form found, with whatever number of bound waters that has. Ions and ligands are crossed to fill series, so many of these species would really precipitate, polymerise or react further, or form too slowly to be seen, and none of that is considered.", "series": ["Loss of a proton from M(II) with 1 × 1-hydroxyethane-1,1-diphosphonate, at a net charge of −1", "Loss of a proton from Mg(II) with 1 × L, at a net charge of −1", "Loss of a proton from Mg(II) with n × 1-hydroxyethane-1,1-diphosphonate, at a net charge of +1 − 2n", "Loss of a proton from Mg(II) with 1 × 1-hydroxyethane-1,1-diphosphonate, at a net charge of q"], "method": {"solvent": "There are two models of the water, both inside a continuum. The fuller one gives each solute 12 explicit outer waters, beyond any that are bound to its centre. The other has no outer waters. The continuum has no hydrogen bonds, and hydrates small or highly charged ions too weakly, so without outer waters a reaction that neutralises charge is often too favourable by many powers of ten.", "structures": "The learned potential OrbMol-v2, with a cheap continuum and corrections from DFT, searched the number of bound waters, the donors, the protons' places, the shape and the conformation. The lowest forms were then relaxed in B3LYP-D4 by PySCF, in C-PCM water with SMD's radii, with def2-SVP on H to F, def2-TZVP on heavier atoms (less the main groups' f functions), and diffuse functions on N, chalcogens and halogens. They were ranked by their free energy in ωB97M-V, the main method, less 8 kJ/mol for each bound water, which is our estimate of its gain from outer waters. The lowest was given outer waters, as were any close second and any likely form with one or two more bound waters, which may last only among outer ones. The lowest of those was then taken, by that method and the potential's vibrations, or by DFT's own where those were in doubt. It's used in every method. The model with no outer waters uses the form from which that cluster was begun, which needn't be its own lowest. Except under its clusters, a species is described below as it is with no outer waters.", "outer_waters": "The learned potential searched about 250 arrangements of the outer waters on that form, and B3LYP-D4 relaxed the whole of the likeliest cluster in which the solute keeps its protons and ligands. Its vibrations are from one-sided differences of DFT's forces, less the potential's estimate of their anharmonic error. A solute X has the chemical potential of X(H₂O)₁₂, less that of (H₂O)₁₂ at a twelfth of the liquid's concentration. One minimum so stands for the liquid's many arrangements. Bound waters may come off as it relaxes, which leaves more than 12 outer ones, and those further ones are subtracted at water's own chemical potential. The solute's conformation isn't searched again among the waters, so it may keep an inner hydrogen bond that they would really open. A free ligand, or an ion with only water's ligands, usually has the mean of two or three independent searches. Any CCSD(T) value with outer waters is ωB97M-V's, plus what CCSD(T) changes in the reaction without them, in which each proton is for this counted as H₃O⁺ less H₂O. There is none if a species has another form among the waters.", "free_energies": "All methods share the terms for nuclear motion: a rigid rotor with B3LYP-D4's unscaled harmonic vibrations, from differences of its forces, with Grimme's free-rotor entropy for modes under about 100 cm⁻¹. Small imaginary wavenumbers, which waters' nearly free turns often give, count as real. The terms include the spin's multiplicity and the symmetry number, which for a complex and its clusters is that of its donors on the nearest ideal polyhedron, halved if it's chiral and its ligand isn't. A linear complex has the whole molecule's, if that is larger. Other forms, conformers and orbital degeneracy aren't counted. Solutes are at 1 mol/L, and water is the pure liquid.", "energies": "Final energies are single points by PySCF, in the def2-TZVPD basis with density fitting, in SMD's continuum of water at 25 °C, with SMD18's radii for Br and I and at least 2 Å for each metal. Elements past Kr have def2's scalar-relativistic core potentials, and there is no other relativity, no spin–orbit coupling and no counterpoise correction. The second continuum is C-PCM, with 1.2 times the van der Waals radii (1.32 Å for H, and at least 2.4 Å for metals) and no surface tensions. The values in a vacuum are on the same structures. There most ions with two or more negative charges don't bind their last electrons, which only the basis holds in.", "water": "With outer waters, a water molecule's chemical potential is the step from (H₂O)₁₂ to (H₂O)₁₃, by the means of about 16 searches of each. Without them, it's that of one molecule in the continuum, at 55.34 mol/L.", "protons": "With outer waters, the proton's chemical potential is calculated, as the step from (H₂O)₁₂ to H⁺(H₂O)₁₂. Without them it isn't calculated: its hydration free energy is −1112.5 kJ/mol, which Tissandier and colleagues derived from measurements (as given by Kelly, Cramer and Truhlar, J. Phys. Chem. B 111, 408).", "properties": "Charges, spins and Wiberg's bond orders are of ωB97M-V's orbitals in SMD, in intrinsic atomic orbitals that are built on the free atoms' Hartree–Fock orbitals. The frontier levels are that calculation's too, where the lowest empty one is often a diffuse state, and the dipole is about the centre of mass.", "tests": "Of 464 species that were searched again with twice the starts, 13 came out over 14 kJ/mol lower with outer waters, which is 2.5 powers of ten in a constant, and 13 as much higher. The largest fall was 25 kJ/mol. Of 925 searches of outer waters on ions that had several, 1 ended over 25 kJ/mol above their middle one, or the lower of two. Such a stray is left out, but wouldn't be noticed in a complex with a ligand, which nearly always has only one. In 189 reactions with no outer waters, ωB97M-V/def2-QZVPPD was 2.9 kJ/mol from the main method on average (4.2% of their free energies' mean size). In 189 reactions with no outer waters, ωB97M-V by Psi4 was 0.9 kJ/mol from the main method on average (1.3% of their free energies' mean size).", "runs": "The runs below include those on rival forms, whose warnings needn't apply to the forms that are used."}, "results": [{"model": "with 12 outer waters", "equation": "[Mg(C₂H₅O₇P₂)(H₂O)₄]⁻ ⇌ [Mg(C₂H₄O₇P₂)(H₂O)₄]²⁻ + H⁺", "known_error": "Against 183 pKa values of complexes and oxoacids that were measured, or follow from measured constants, ωB97M-V's values with 12 outer waters were 1.6 powers of ten off on average (26% of their mean size), with a mean error of −0.3. The other methods' average misses were: PBE0-D3(BJ) 2.2, r²SCAN-D4 2.6, CCSD(T) 2.1 (on 81). Between like-charged cases that differ only in the ion or the ligand, the 1548 changes were off by 55% of their measured mean size, and 90% of the 1221 of a power of ten or more had the right sign. Within one oxidation state, the 563 changes were off by 80% of their measured mean size, and 85% of the 362 of a power of ten or more had the right sign. The check of ωB97M-V, whose marks were 2 powers of ten, 50% and 85%, was missed. For the 29 with this case's charges, the mean error was +0.0, with a standard deviation of 1.6. For the 5 with this ion, the mean error was −1.9, with a standard deviation of 2.0. For the 4 with this ligand, the mean error was +0.4.", "scatter": "Independent searches of one solute's outer waters scatter by about 6 kJ/mol, which here is a standard deviation of about 1.4 in the value.", "pKa": {"ωB97M-V": 7.9, "PBE0-D3(BJ)": 6.2, "r²SCAN-D4": 5.5}, "agreement": "The 3 methods agree in sign, and span 2.4, or 30% of ωB97M-V's value. They share the structures and the model of the water, whose errors aren't in that spread."}, {"model": "with no outer waters", "equation": "[Mg(C₂H₅O₇P₂)(H₂O)₄]⁻ ⇌ [Mg(C₂H₄O₇P₂)(H₂O)₄]²⁻ + H⁺", "known_error": "Against 184 pKa values of complexes and oxoacids that were measured, or follow from measured constants, ωB97M-V's values with no outer waters were 3.7 powers of ten off on average (61% of their mean size), with a mean error of −1.6. The other methods' average misses were: PBE0-D3(BJ) 3.7, r²SCAN-D4 3.6, LC-ωPBE-D3(BJ) 3.8, CCSD(T) 4.3 (on 98). Between like-charged cases that differ only in the ion or the ligand, the 1583 changes were off by 91% of their measured mean size, and 87% of the 1256 of a power of ten or more had the right sign. Within one oxidation state, the 564 changes were off by 118% of their measured mean size, and 85% of the 363 of a power of ten or more had the right sign. The check of ωB97M-V, whose marks were 2 powers of ten, 50% and 85%, was missed. For the 29 with this case's charges, the mean error was +2.8, with a standard deviation of 2.9. For the 5 with this ion, the mean error was −0.4, with a standard deviation of 2.3. For the 4 with this ligand, the mean error was +0.4.", "pKa": {"ωB97M-V": 9.4, "PBE0-D3(BJ)": 12.2, "r²SCAN-D4": 10.8, "LC-ωPBE-D3(BJ)": 12.0}, "agreement": "The 4 methods agree in sign, and span 2.8, or 30% of ωB97M-V's value. They share the structures and the model of the water, whose errors aren't in that spread.", "in_another_continuum": {"ωB97M-V in C-PCM": 14.1}}], "free_energy's_parts_kJ_per_mol": {"ωB97M-V energy in a vacuum": 1810.0, "ωB97M-V SMD solvation": -597.1, "the protons' cited hydration": -1112.5, "B3LYP-D4 nuclear motion, with spin and symmetry": -46.6, "total with no outer waters": 53.8, "ωB97M-V change to the model with outer waters": -8.5, "total with 12 outer waters": 45.3}, "species": [{"species": "[Mg(C₂H₅O₇P₂)(H₂O)₄]⁻", "spin": "singlet", "coordination_number": 6, "shape": "octahedral", "opposite_each_other": ["H₂O and H₂O", "H₂O and phosphoryl O of C₂H₅O₇P₂", "H₂O and phosphoryl O of C₂H₅O₇P₂"], "bonds_to_the_centre": [{"donor": "phosphoryl O of C₂H₅O₇P₂", "B3LYP-D4_lengths_Å": [2.028, 2.068], "ωB97M-V_bond_orders": [0.11, 0.1]}, {"donor": "H₂O", "B3LYP-D4_lengths_Å": [2.105, 2.107, 2.115, 2.125], "ωB97M-V_bond_orders": [0.09, 0.09, 0.09, 0.09]}], "ωB97M-V_charges_e": {"Mg": 1.64, "C₂H₅O₇P₂": -2.66, "H₂O, on average": 0.0}, "the_ligands'_movable_protons_are_on": {"alcohol O": 1, "phosphoryl O": 1}, "most_positive_proton": {"on": "O", "ωB97M-V_charge_e": 0.432, "B3LYP-D4_bond_length_Å": 0.97}, "ωB97M-V_levels_eV": {"highest filled": -9.247, "lowest empty": 0.561}, "ωB97M-V_dipole_D": 24.87, "ωB97M-V_SMD_solvation_energy_kJ_per_mol": -494.1, "B3LYP-D4_zero_point_energy_kJ_per_mol": 512.4, "symmetry_number": 2, "searched": {"relaxations by the learned potential": 308, "constitutions ranked by DFT": 32, "forms that DFT began to relax": 9}, "other_forms": [{"form": "[Mg(C₂H₅O₇P₂)(H₂O)₄]⁻", "spin": "singlet", "shape": "octahedral", "donors": {"alcohol OH of C₂H₅O₇P₂": 1, "phosphoryl O of C₂H₅O₇P₂": 1, "H₂O": 4}, "the_ligands'_movable_protons_are_on": {"phosphoryl O": 1, "alcohol O, bound to the centre": 1}, "free_energy_above_it_with_no_outer_waters_kJ_per_mol": {"ωB97M-V": 10.6, "PBE0-D3(BJ)": 7.1, "r²SCAN-D4": 8.8, "LC-ωPBE-D3(BJ)": 7.7}}, {"form": "[Mg(C₂H₅O₇P₂)(H₂O)₃]⁻", "spin": "singlet", "shape": "square pyramidal", "donors": {"phosphoryl O of C₂H₅O₇P₂": 2, "H₂O": 3}, "the_ligands'_movable_protons_are_on": {"alcohol O": 1, "phosphoryl O": 1}, "free_energy_above_it_with_no_outer_waters_kJ_per_mol": {"ωB97M-V": 18.1, "PBE0-D3(BJ)": 14.8, "r²SCAN-D4": 19.4, "LC-ωPBE-D3(BJ)": 14.6}}], "B3LYP-D4_harmonic_wavenumbers_cm⁻¹": "39 69 78 96 101 119 126 132 139 148 169 181 187 201 212 221 226 235 240 262 269 280 284 304 304 309 326 338 344 348 378 385 407 417 455 462 480 485 492 509 512 533 549 554 587 630 781 819 880 910 950 960 973 1024 1048 1083 1102 1119 1137 1154 1347 1382 1433 1443 1580 1581 1594 1607 2946 3036 3118 3141 3268 3566 3738 3762 3765 3813 3818 3837 3841", "B3LYP-D4_atoms_Å": "Mg 0.000 0.000 0.000; O 0.200 -2.018 -0.011; P -0.263 -2.955 -1.143; O -1.646 -2.525 -1.673; O -0.161 -4.419 -0.782; C 0.856 -2.600 -2.620; C 1.894 -3.692 -2.866; O 0.014 -2.487 -3.789; P 1.671 -0.960 -2.415; O 0.634 0.057 -1.968; O 2.156 -0.584 -3.912; O 2.918 -1.028 -1.574; H 2.542 -3.821 -1.989; H 2.527 -3.441 -3.731; H 1.388 -4.647 -3.067; O 2.009 0.139 0.679; O -0.599 0.090 2.018; O -0.140 2.109 -0.058; O -2.024 -0.207 -0.541; H -0.892 -2.346 -3.442; H 1.434 -0.633 -4.563; H 2.532 -0.263 -0.066; H 2.367 1.031 0.800; H -1.512 0.341 2.231; H -0.044 0.549 2.667; H -0.885 2.550 0.382; H -0.074 2.525 -0.932; H -2.018 -1.087 -1.040; H -2.380 0.450 -1.156", "forms_compared_with_outer_waters": {"about": "Each is from its own search, and as DFT left it. Their free energies are by ωB97M-V and the learned potential's vibrations, and are unsure by about 10 kJ/mol. ", "forms": [{"form": "[Mg(C₂H₅O₇P₂)(H₂O)₄]⁻", "spin": "singlet", "shape": "octahedral", "donors": {"phosphoryl O of C₂H₅O₇P₂": 2, "H₂O": 4}, "the_ligands'_movable_protons_are_on": {"alcohol O": 1, "phosphoryl O": 1}, "free_energy_kJ_per_mol": 0}, {"form": "[Mg(C₂H₅O₇P₂)(H₂O)₄]⁻", "spin": "singlet", "shape": "octahedral", "donors": {"alcohol OH of C₂H₅O₇P₂": 1, "phosphoryl O of C₂H₅O₇P₂": 1, "H₂O": 4}, "the_ligands'_movable_protons_are_on": {"phosphoryl O": 1, "alcohol O, bound to the centre": 1}, "free_energy_kJ_per_mol": 3}]}, "its_clusters_with_outer_waters": [{"hydrogen_bonds_given_to_the_outer_waters": 6, "hydrogen_bonds_taken_from_them": 10, "ωB97M-V_charge_on_them_e": -0.25, "B3LYP-D4_bonds_to_the_centre_Å": {"phosphoryl O of C₂H₅O₇P₂": [2.058, 2.072], "H₂O": [2.067, 2.115, 2.122, 2.155]}, "ωB97M-V_chemical_potential_less_that_with_no_outer_waters_kJ_per_mol": -34.4}], "the_first_cluster's_B3LYP-D4_atoms_Å": "Mg 0.000 0.000 0.000; O -0.069 -2.049 0.183; P -0.602 -3.050 -0.861; O -1.942 -2.547 -1.438; O -0.646 -4.475 -0.369; C 0.534 -2.948 -2.367; C 1.351 -4.218 -2.583; O -0.325 -2.731 -3.515; P 1.637 -1.477 -2.254; O 0.774 -0.273 -1.903; O 2.239 -1.268 -3.716; O 2.809 -1.715 -1.331; H 2.003 -4.410 -1.720; H 1.980 -4.125 -3.481; H 0.681 -5.079 -2.710; O 1.980 -0.031 0.764; O -0.608 0.491 1.913; O 0.102 2.099 -0.478; O -1.999 -0.027 -0.691; H -1.192 -2.470 -3.134; H 1.571 -0.938 -4.384; H 2.449 -0.671 0.187; H 2.436 0.824 0.606; H -1.574 0.383 2.067; H -0.137 0.044 2.663; H -0.500 2.695 -0.006; H -0.040 2.266 -1.436; H -2.119 -0.958 -1.038; H -2.260 0.582 -1.426; O 1.428 -2.879 2.261; H 2.306 -3.021 1.837; H 0.856 -2.587 1.501; O -3.644 -4.414 -2.367; H -4.415 -3.945 -2.717; H -3.055 -3.703 -1.995; O 4.562 0.535 -1.488; H 4.011 -0.274 -1.448; H 4.009 1.218 -1.062; O 2.860 2.440 -0.127; H 3.124 3.153 0.474; H 1.895 2.549 -0.271; O -2.648 1.593 -2.793; H -3.037 2.440 -2.527; H -1.736 1.811 -3.090; O 0.105 -5.353 2.096; H 0.636 -4.567 2.349; H -0.210 -5.092 1.195; O 3.666 -3.328 0.687; H 4.515 -2.939 0.946; H 3.363 -2.784 -0.080; O -3.339 0.117 1.699; H -3.885 0.915 1.772; H -3.030 0.098 0.762; O 0.206 -0.537 -5.299; H -0.259 -1.268 -4.845; H -0.107 0.272 -4.855; O 0.038 1.821 -3.305; H 0.442 1.010 -2.894; H 0.755 2.314 -3.731; O -1.796 -5.070 -4.384; H -2.505 -4.913 -3.720; H -1.157 -4.356 -4.191; O 0.848 -0.756 3.839; H 0.342 -1.098 4.591; H 1.132 -1.561 3.329"}, {"species": "[Mg(C₂H₄O₇P₂)(H₂O)₄]²⁻", "spin": "singlet", "coordination_number": 6, "shape": "octahedral", "opposite_each_other": ["H₂O and H₂O", "H₂O and phosphoryl O of C₂H₄O₇P₂", "H₂O and phosphoryl O of C₂H₄O₇P₂"], "bonds_to_the_centre": [{"donor": "phosphoryl O of C₂H₄O₇P₂", "B3LYP-D4_lengths_Å": [2.032, 2.036], "ωB97M-V_bond_orders": [0.11, 0.11]}, {"donor": "H₂O", "B3LYP-D4_lengths_Å": [2.117, 2.119, 2.126, 2.13], "ωB97M-V_bond_orders": [0.09, 0.09, 0.08, 0.08]}], "ωB97M-V_charges_e": {"Mg": 1.64, "C₂H₄O₇P₂": -3.59, "H₂O, on average": -0.01}, "the_ligands'_movable_protons_are_on": {"alcohol O": 1}, "most_positive_proton": {"on": "O", "ωB97M-V_charge_e": 0.43, "B3LYP-D4_bond_length_Å": 0.97}, "ωB97M-V_levels_eV": {"highest filled": -9.028, "lowest empty": 0.613}, "ωB97M-V_dipole_D": 27.52, "ωB97M-V_SMD_solvation_energy_kJ_per_mol": -1091.2, "B3LYP-D4_zero_point_energy_kJ_per_mol": 481.8, "symmetry_number": 2, "searched": {"relaxations by the learned potential": 924, "constitutions ranked by DFT": 90, "forms that DFT began to relax": 24}, "other_forms": [{"form": "[Mg(C₂H₄O₇P₂)(H₂O)₃]²⁻", "spin": "singlet", "shape": "square pyramidal", "donors": {"phosphoryl O of C₂H₄O₇P₂": 2, "H₂O": 3}, "the_ligands'_movable_protons_are_on": {"alcohol O": 1}, "free_energy_above_it_with_no_outer_waters_kJ_per_mol": {"ωB97M-V": 10.7, "PBE0-D3(BJ)": 6.6, "r²SCAN-D4": 11.5, "LC-ωPBE-D3(BJ)": 7.1}}, {"form": "[Mg(C₂H₅O₇P₂)(OH)(H₂O)]²⁻", "spin": "singlet", "shape": "tetrahedral", "donors": {"phosphoryl O of C₂H₅O₇P₂": 2, "OH": 1, "H₂O": 1}, "the_ligands'_movable_protons_are_on": {"phosphoryl O": 1, "alcohol O": 1}, "free_energy_above_it_with_no_outer_waters_kJ_per_mol": {"ωB97M-V": 25.0, "PBE0-D3(BJ)": 19.7, "r²SCAN-D4": 31.7, "LC-ωPBE-D3(BJ)": 18.5}}], "B3LYP-D4_harmonic_wavenumbers_cm⁻¹": "33 68 80 97 120 127 130 143 151 167 178 181 207 218 220 236 245 253 267 272 278 283 299 303 317 327 333 351 368 381 397 416 432 440 472 475 476 487 514 532 546 549 586 592 636 782 902 932 970 983 1010 1026 1038 1062 1075 1094 1097 1142 1328 1374 1437 1440 1569 1576 1596 1604 2774 2863 3028 3107 3129 3586 3762 3767 3817 3819 3838 3842", "B3LYP-D4_atoms_Å": "Mg 0.000 0.000 0.000; O -0.935 1.727 -0.524; P -1.742 1.852 -1.832; O -2.753 0.699 -1.930; O -2.357 3.236 -2.011; C -0.556 1.717 -3.282; C -1.236 1.009 -4.460; O -0.224 3.070 -3.684; P 1.032 0.852 -2.826; O 0.602 -0.325 -1.918; O 1.702 0.382 -4.106; O 1.891 1.855 -2.033; H -2.215 1.465 -4.677; H -0.607 1.093 -5.358; H -1.395 -0.059 -4.250; O 1.735 1.137 0.433; O -1.825 -1.043 -0.248; O 0.948 -1.829 0.540; O -0.522 0.201 2.051; H -0.945 3.626 -3.324; H 1.907 1.488 -0.509; H 2.526 0.634 0.676; H -1.757 -1.921 -0.650; H -2.290 -0.456 -0.933; H 1.342 -1.914 1.422; H 1.628 -2.142 -0.077; H -1.054 -0.492 2.473; H 0.175 0.418 2.690", "its_clusters_with_outer_waters": [{"hydrogen_bonds_given_to_the_outer_waters": 3, "hydrogen_bonds_taken_from_them": 9, "ωB97M-V_charge_on_them_e": -0.51, "B3LYP-D4_bonds_to_the_centre_Å": {"phosphoryl O of C₂H₄O₇P₂": [2.047, 2.077], "H₂O": [2.103, 2.109, 2.118, 2.137]}, "ωB97M-V_chemical_potential_less_that_with_no_outer_waters_kJ_per_mol": -49.9}], "the_first_cluster's_B3LYP-D4_atoms_Å": "Mg 0.000 0.000 0.000; O -0.686 1.865 -0.494; P -1.609 2.129 -1.702; O -2.779 1.136 -1.682; O -2.029 3.591 -1.797; C -0.632 1.846 -3.272; C -1.564 1.357 -4.387; O -0.060 3.116 -3.655; P 0.770 0.652 -3.017; O 0.250 -0.406 -2.021; O 1.113 0.041 -4.374; O 1.951 1.425 -2.408; H -2.439 2.018 -4.476; H -1.025 1.361 -5.345; H -1.921 0.336 -4.194; O 1.948 0.801 0.102; O -1.981 -0.748 -0.057; O 0.738 -1.940 0.510; O -0.282 0.311 2.061; H -0.644 3.797 -3.272; H 2.127 1.050 -0.858; H 2.627 0.168 0.412; H -2.076 -1.628 -0.452; H -2.421 -0.109 -0.698; H 0.156 -2.518 1.026; H 0.993 -2.450 -0.312; H -0.882 -0.304 2.507; H 0.505 0.402 2.654; O 4.018 -1.903 -2.084; H 3.869 -1.665 -3.039; H 3.990 -1.059 -1.609; O 2.212 2.897 1.880; H 2.199 2.224 1.161; H 1.308 3.289 1.820; O 2.016 0.714 3.466; H 2.150 1.606 3.048; H 2.030 0.853 4.425; O 2.424 1.815 -6.007; H 1.899 1.165 -5.473; H 2.753 2.440 -5.322; O 3.282 3.277 -3.777; H 4.222 3.106 -3.622; H 2.798 2.594 -3.231; O 3.356 -1.440 -4.652; H 2.521 -0.911 -4.540; H 3.915 -0.889 -5.242; O -0.375 3.753 1.389; H -1.000 3.534 2.096; H -0.536 3.065 0.686; O -5.037 1.409 -3.067; H -4.197 1.289 -2.540; H -5.754 1.279 -2.429; O 4.658 0.310 -6.428; H 3.878 0.917 -6.325; H 5.401 0.789 -6.031; O 1.395 -2.841 -1.894; H 0.954 -1.983 -2.125; H 2.354 -2.614 -1.925; O 3.188 -1.167 1.701; H 2.365 -1.595 1.384; H 2.881 -0.579 2.424; O -4.271 4.141 -3.260; H -3.442 3.990 -2.740; H -4.675 3.248 -3.276"}], "run_times": ["a search by a learned potential (OrbMol-v2, with a cheap continuum), with single points and forces by B3LYP-D4 in C-PCM water in PySCF, 3 runs (28 to 32 atoms): 825 to 1,210 s each on 16 vCPUs (AMD EPYC, Intel Xeon).", "relaxation of the likeliest forms by B3LYP-D4 in C-PCM water, in PySCF, 4 runs (28 to 32 atoms): 579 to 1,702 s each on 16 vCPUs (AMD EPYC, Intel Xeon).", "a search by a learned potential (OrbMol-v2, with a cheap continuum), with single points by B3LYP-D4 in C-PCM water in PySCF (3 atoms): 18 s on 8 vCPUs (AMD EPYC).", "relaxation of the likeliest forms by B3LYP-D4 in C-PCM water, in PySCF (3 atoms): 17 s on 4 vCPUs (AMD EPYC).", "vibrations by B3LYP-D4 in C-PCM water, in PySCF (3 atoms): 5 s on 4 vCPUs (AMD EPYC).", "def2-TZVPD single points in PySCF, in four functionals in SMD water, and in ωB97M-V also in C-PCM and a vacuum, 2 runs (3 to 22 atoms): 11 to 984 s each on 4 vCPUs (AMD EPYC).", "def2-TZVPD single points in PySCF, in four functionals in SMD water, and in ωB97M-V also in C-PCM and a vacuum, 12 runs (25 to 32 atoms): 572 to 1,439 s each on 8 vCPUs (AMD EPYC, Intel Xeon).", "vibrations by B3LYP-D4 in C-PCM water, in PySCF, 2 runs (29 atoms): 1,012 to 1,344 s each on 32 vCPUs (AMD EPYC).", "vibrations by B3LYP-D4 in C-PCM water, in PySCF, 4 runs (22 to 28 atoms): 801 to 1,345 s each on 16 vCPUs (AMD EPYC, Intel Xeon).", "a search of outer waters by a learned potential (OrbMol-v2, with a cheap continuum), 3 runs (64 to 65 atoms): 911 to 1,769 s each on 32 vCPUs (AMD EPYC, Intel Xeon).", "relaxation with outer waters by B3LYP-D4 in C-PCM water, in PySCF, 3 runs (64 to 65 atoms): 1,276 to 1,736 s each on 32 vCPUs (AMD EPYC, Intel Xeon).", "def2-TZVPD single points in PySCF, in three functionals in SMD water, 3 runs (64 to 65 atoms): 1,228 to 1,529 s each on 32 vCPUs (AMD EPYC).", "vibrations with outer waters by B3LYP-D4 in C-PCM water, in PySCF, 8 runs (64 to 65 atoms): 3,014 to 4,260 s each on 32 vCPUs (AMD EPYC, Intel Xeon).", "a search by a learned potential (OrbMol-v2, with a cheap continuum), with single points by B3LYP-D4 in C-PCM water in PySCF (31 atoms): 560 s on 16 vCPUs (AMD EPYC)."]}